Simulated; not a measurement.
{"formula": "AgC4N3", "space_group": "Ima2", "property": "electric field gradients and quadrupole couplings", "method": {"name": "r²SCAN+rVV10", "program": "dft", "known_error": "In our tests on 74 crystals, 83 quadrupole couplings of various elements lay typically 10% from the measured ones, and within 25% four times in five, though small ones can be far off."}, "notes": ["The gradients are for atoms at rest. Vzz is the tensor's principal value of largest size. A coupling is the size of eQVzz/h, for the isotope's tabulated quadrupole moment Q (Stone, IAEA, INDC(NDS)-0833, 2021). A site's number counts its element's sites in the structure's order.", "The remaining notes are on the crystal's structure and ground state.", "The gap in r²SCAN+rVV10 is typically 20 to 30% too narrow, by our tests."], "caution": "Some of these results are doubtful; see the notes after them.", "values": {"sites": {"Ag": {"Vzz_1e21_V_per_m2": 17.3, "asymmetry": 0.62}, "C1": {"Vzz_1e21_V_per_m2": -3.16, "asymmetry": 0.04}, "C2": {"Vzz_1e21_V_per_m2": -4.45, "asymmetry": 0.02}, "C3": {"Vzz_1e21_V_per_m2": -3.36, "asymmetry": 0.06}, "N1": {"Vzz_1e21_V_per_m2": 5.17, "asymmetry": 0.77, "Vzz_axis": "along a", "isotope": "14N", "quadrupole_coupling_size_MHz": 2.55, "highest_NQR_line_MHz": 2.41}, "N2": {"Vzz_1e21_V_per_m2": 5.47, "asymmetry": 0.91, "Vzz_axis": "at 89° to its shortest bond (to C)", "isotope": "14N", "quadrupole_coupling_size_MHz": 2.7, "highest_NQR_line_MHz": 2.64}}}, "structure": {"cell": {"a": 7.872, "b": 9.461, "c": 6.375}, "sites": [["Ag", "4b", 0.25, 0.1395, 0], ["C", "4b", 0.25, 0.5525, 0.0734], ["C", "4b", 0.25, 0.6247, 0.8824], ["C", "8c", 0.0955, 0.6599, 0.789], ["N", "4b", 0.25, 0.0053, 0.7337], ["N", "8c", 0.0355, 0.1892, 0.2169]], "relaxed_in": "r²SCAN+rVV10", "starting_structure": "a calculated one from the Materials Project"}, "ground_state": {"method": "r²SCAN+rVV10", "program": "dft", "energy_above_hull_meV_per_atom": 525, "magnetic_order": "none"}, "notes_on_the_results": {"notes": ["By Löwdin's projections, N1's p orbital along the axis of Vzz holds 1.11 electrons, and the two across it 1.37 each on average; N2's p orbital along the axis of Vzz holds 1.11 electrons, and the two across it 1.37 each on average. These counts move charge from anions to cations, so they compare only between sites with like neighbours, and to about 0.03 electron. In our tests such counts followed large changes of a gradient, but not always those of about 10%.", "Where the asymmetry is near 1, Vzz's sign and axis say little."]}, "run_times": {"this_property": ["r²SCAN+rVV10 single point with electric field gradients (16 atoms, 160 k-points): 21 s on 4 vCPUs (AMD EPYC).", "r²SCAN+rVV10 single point (16 atoms, 160 k-points): 24 s on 4 vCPUs (AMD EPYC).", "Together these used 3.0 vCPU-minutes."]}}